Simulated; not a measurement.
{"formula": "KTl2TbBr6", "space_group": "R3", "property": "effective masses", "method": {"name": "r²SCAN+rVV10 without spin–orbit coupling or phonons, as the bare bands' conductivity masses, averaged over each edge's carriers at 300 K", "program": "Our DFT code and BoltzTraP2 26.3.1"}, "notes": ["A carrier's mass is the harmonic mean over directions.", "The distance to the next band is the least at one k-point, among the states within 0.1 eV of the edge.", "Spin–orbit coupling on its heavy atoms can change the masses markedly.", "Real 4f levels, which are left out, can lie within the gap, and then take the place of a band edge.", "Coordinates of k are in the reciprocal axes of the conventional cell.", "The remaining notes are on the crystal's structure and ground state.", "Tb is calculated as trivalent, with its 4f electrons held in the core, so their moment and levels are left out. Its PAW file is pslibrary's, regenerated with an added f projector that was set by agreement with VASP.", "The gap in r²SCAN+rVV10 is usually too narrow, but the 4f levels that are left out, above all Pr's and Tb's, can really lie inside a wide gap, and make the real one narrower still.", "With spin–orbit coupling a gap in r²SCAN+rVV10 is usually too narrow, so it needn't be nearer the real one than the gap without.", "The ground state's values with spin–orbit coupling are our DFT code's without it, plus the changes that VASP finds in r²SCAN, since our DFT code can't add it with our PAW files that hold 4f electrons in the core."], "caution": "Some of these results are doubtful; see the notes after them.", "structure": {"cell": {"a": 8.137, "c": 19.076}, "sites": [["K", "3a", 0, 0, 0], ["Tl", "3a", 0, 0, 0.2185], ["Tl", "3a", 0, 0, 0.733], ["Tb", "3a", 0, 0, 0.5103], ["Br", "9b", 0.022, 0.7403, 0.6018], ["Br", "9b", 0.076, 0.3505, 0.0999]], "relaxed_in": "r²SCAN+rVV10", "starting_structure": "a calculated one from the Alexandria database"}, "values": {"electron_mass_mₑ": 1.8, "electron_masses_by_direction_mₑ": {"in the ab plane": 2.5, "along c": 1.1}, "electron_density_of_states_mass_mₑ": 7.3, "effective_density_of_conduction_states_at_300_K_per_cm3": 5e+20, "conduction_bottom_at": "near k = (0.14, 0.34, 0.95)", "distance_to_the_next_conduction_band_eV": 0.14, "hole_mass_mₑ": 5.6, "hole_masses_by_direction_mₑ": {"in the ab plane": 4.4, "along c": 12}, "hole_density_of_states_mass_mₑ": 6.1, "effective_density_of_valence_states_at_300_K_per_cm3": 3.7e+20, "valence_top_at": "zone-boundary point k = (0, 0, 1.5)", "distance_to_the_next_valence_band_eV": 0.08}, "ground_state": {"method": "r²SCAN+rVV10", "program": "our DFT code", "energy_above_hull_meV_per_atom": 35, "magnetic_order_without_4f_moments": "none"}, "notes_on_the_results": {"notes": ["The remaining notes are on the crystal's structure and ground state.", "The ground state's band edges weren't searched for again with spin–orbit coupling, so its gap with that may be too wide."], "on_the_method": {"known_error": "We have no test on bands as narrow as its holes', whose masses depend strongly on the functional, and whose real carriers often hop as small polarons."}}, "run_times": {"this_property": ["Our DFT code, r²SCAN+rVV10 single point with band energies, 3 runs (10 atoms, 3×3×3 k-mesh): from 4 s (bands at 1 k-point) to 7 s (bands at 27 k-points) on 4 vCPUs (AMD EPYC), summing to 18 s.", "Our DFT code, r²SCAN+rVV10 single point with band energies, 4 runs (10 atoms, 3×3×3 k-mesh): from 10 s (bands at 224 k-points) to 30 s (bands at 320 k-points) on 16 vCPUs, summing to 65 s.", "BoltzTraP2, band interpolation and Boltzmann transport (10 atoms, 6 bands, 502 irreducible k-points): 17 s on 4 vCPUs (Intel Xeon).", "Together these used 20 vCPU-minutes."]}}